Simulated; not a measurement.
{"material": "amorphous Si₄₆Al₃₃Ge₂₁ oxide", "family": "silicate glasses and oxynitrides", "design": {"base": "Si", "second": "Al", "second_percent": 33, "third": "Ge", "third_percent": 21, "fourth": null, "fourth_percent": 0, "nitrogen": 0}, "nominal_atomic_percent": {"Al": 11.64, "Ge": 7.41, "O": 64.73, "Si": 16.23}, "method": "One cell of this glass, which learned potentials quenched from the melt and DFT then relaxed. One cell's values scatter about the glass's. Springs kept the hot anions from pairing. So fast a quench leaves more disorder than a real glass has, and the composition may really crystallise or unmix. VASP then calculated the cells in r²SCAN+rVV10 at one k-point, without spin. A cell counts as relaxed if no force is over 0.15 eV/Å. A learned potential proposes how the ions follow a strain or a field, and directions in which it slides are pinned. That can leave one cell's modulus a fifth too high. The moduli are Voigt's averages, an upper bound. Neighbours are counted within 1.32 times the cation's usual distance to its three nearest anions, and their means are over the cations. The mean bond length averages each kind of bond's median. The formation energy is from the elements' crystals and molecules, whose runs had their own cutoff and k-meshes, with no correction. The electrons' responses are plain r²SCAN's. The spectrum is of independent electrons on a finer mesh, with the empty bands raised by HSE06's shift. Tauc's line is fitted where α is 30,000 to 100,000 per cm, and no gap is given where it ends well below the cells' lowest transitions. The index is at 633 nm, from ε∞ in a finite field, with that spectrum's dispersion.", "check_against_measurements": {"summary": "Against measurements on dense films and bulk glasses of oxides and oxynitrides, this method's mean error, and its root-mean-square error in a change, were: density 1% low and 5% (45 cases); Young's modulus 18% low and 21% (29 cases); index 1% high and 3% (34 cases); dielectric constant κ 3% low and 37% (76 cases); Tauc gap 13% low and 23% (31 cases, and 1 with no value). Over amorphous materials of all sorts, they were 1% high and 2% for 50 bond lengths, and 1% high and 13% for 53 coordination numbers. No formation energy or thermal conductivity was compared.", "properties": {"density": {"bar": "met", "least_change_taken_as_resolved": "12%"}, "Young's modulus": {"bar": "missed, with an error in a change of 21% (23% among films), against a bar of 11% and 64% for predicting no change", "least_change_taken_as_resolved": "26%"}, "refractive index": {"bar": "missed, with an error in a change of 4.1% among films, against a bar of 3.5% and 19% for predicting no change", "least_change_taken_as_resolved": "7%"}, "dielectric constant κ": {"bar": "missed, with an error in a change of 37% (45% among films), against a bar of 15% and 90% for predicting no change", "least_change_taken_as_resolved": "45%"}, "Tauc gap": {"bar": "missed, with an error in a change of 23%, against a bar of 9% and 39% for predicting no change", "least_change_taken_as_resolved": "26%"}, "mean bond length": {"bar": "missed, with an error in a change of 2.7% among films, against a bar of 2% and 22% for predicting no change", "least_change_taken_as_resolved": "4%"}, "mean coordination number": {"bar": "missed, with an error in a change of 13% (15% among films), against a bar of 10% and 69% for predicting no change", "least_change_taken_as_resolved": "17%"}}}, "atoms_in_the_cell": {"Al": 12, "Ge": 7, "O": 64, "Si": 16}, "density_g_per_cm3": 2.983, "youngs_modulus_gpa": 80.811, "mean_coordination": 4.143, "mean_bond_length_angstrom": 1.712, "formation_energy_ev_per_atom": -2.748, "static_dielectric_constant": 6.897, "refractive_index": 1.594, "tauc_gap_ev": 5.426, "bulk_modulus_gpa": 54.869, "shear_modulus_gpa": 32.207, "electronic_dielectric_constant": 2.505, "hse06_gap_between_levels_at_gamma_ev": 4.896, "failures": [], "structure_from_the_learned_potential": {"cubic_cell_side_angstrom": 10.925, "positions_angstrom": {"Al": [[7.79, 2.223, 2.652], [0.757, 3.042, 5.742], [3.172, 9.184, 3.717], [7.968, 7.172, 8.873], [10.821, 4.033, 2.658], [9.648, 7.109, 2.523], [2.567, 0.772, 7.375], [2.34, 3.689, 3.643], [8.575, 4.225, 6.98], [0.052, 2.586, 8.268], [4.799, 1.321, 3.61], [7.447, 4.36, 9.474]], "Ge": [[7.965, 0.253, 4.631], [5.805, 9.332, 10.773], [8.184, 1.301, 7.847], [5.822, 1.499, 0.624], [8.414, 4.891, 1.766], [5.765, 9.468, 5.227], [2.973, 5.816, 1.267]], "O": [[9.717, 8.517, 1.547], [5.358, 5.491, 4.712], [1.89, 10.188, 7.004], [1.955, 5.23, 8.287], [0.683, 0.525, 2.52], [4.553, 5.624, 0.497], [7.629, 8.467, 7.755], [0.08, 8.329, 6.315], [5.576, 2.24, 9.94], [10.255, 5.507, 1.881], [6.679, 1.182, 3.808], [8.235, 5.466, 8.255], [4.567, 3.268, 7.508], [3.205, 3.516, 9.768], [3.714, 1.238, 6.145], [7.362, 9.144, 0.535], [3.851, 7.604, 3.975], [1.781, 5.229, 0.125], [7.381, 0.077, 8.71], [7.479, 4.193, 5.658], [5.533, 7.869, 5.842], [3.166, 9.809, 2.124], [5.16, 10.845, 0.378], [9.834, 1.172, 8.552], [0.307, 1.581, 4.898], [2.938, 1.849, 3.393], [9.483, 10.337, 10.616], [10.162, 10.081, 4.495], [8.361, 1.095, 6.137], [3.035, 5.007, 2.781], [7.998, 6.378, 2.522], [5.499, 9.305, 9.055], [4.594, 8.242, 0.439], [10.455, 7.449, 3.983], [9.078, 1.017, 3.444], [9.205, 3.354, 2.404], [7.952, 4.47, 0.16], [3.224, 0.808, 9.008], [10.814, 9.528, 8.542], [1.259, 3.054, 2.084], [1.604, 9.205, 4.357], [7.875, 3.006, 8.231], [2.367, 7.457, 1.337], [2.597, 1.208, 0.722], [2.46, 9.662, 10.573], [0.466, 3.538, 9.608], [0.636, 4.114, 4.26], [4.563, 10.352, 4.249], [5.995, 10.396, 6.684], [6.553, 6.838, 9.9], [4.043, 6.63, 8.956], [0.828, 0.678, 9.914], [3.448, 6.368, 6.372], [7.489, 1.667, 1.026], [6.912, 3.816, 3.097], [5.652, 4.613, 9.33], [1.381, 2.132, 7.258], [9.119, 7.724, 10.017], [10.226, 3.543, 6.881], [2.677, 3.575, 5.458], [7.389, 9.548, 4.522], [5.139, 2.937, 4.861], [1.922, 7.816, 8.085], [4.971, 2.037, 2.016]], "Si": [[2.844, 6.53, 7.875], [10.67, 0.56, 3.843], [0.986, 8.977, 7.475], [3.987, 2.797, 6.07], [4.492, 6.784, 5.18], [1.901, 1.54, 2.121], [10.468, 10.767, 9.466], [6.302, 4.193, 4.553], [8.941, 8.863, 0.209], [1.816, 4.39, 9.691], [0.148, 8.69, 4.74], [4.639, 3.265, 9.134], [3.117, 8.819, 0.88], [5.139, 6.126, 10.006], [2.394, 0.339, 10.292], [6.638, 9.691, 8.002]]}}, "structure_relaxed_by_dft": {"cubic_cell_side_angstrom": 10.867, "positions_angstrom": {"Al": [[7.774, 2.147, 2.614], [0.754, 3.04, 5.713], [3.138, 9.146, 3.695], [7.949, 7.146, 8.855], [10.746, 4.018, 2.62], [9.526, 7.053, 2.537], [2.562, 0.77, 7.308], [2.318, 3.664, 3.615], [8.547, 4.233, 6.942], [0.06, 2.563, 8.243], [4.801, 1.305, 3.586], [7.408, 4.304, 9.434]], "Ge": [[7.977, 0.197, 4.6], [5.762, 9.256, 10.67], [8.119, 1.286, 7.798], [5.816, 1.457, 0.583], [8.261, 4.825, 1.827], [5.748, 9.403, 5.167], [2.962, 5.804, 1.28]], "O": [[9.625, 8.499, 1.622], [5.34, 5.469, 4.689], [1.856, 10.139, 6.95], [1.917, 5.188, 8.236], [0.714, 0.484, 2.493], [4.544, 5.593, 0.521], [7.632, 8.432, 7.714], [0.042, 8.265, 6.314], [5.601, 2.257, 9.859], [10.142, 5.487, 1.884], [6.678, 1.16, 3.802], [8.2, 5.444, 8.239], [4.567, 3.281, 7.444], [3.195, 3.506, 9.72], [3.725, 1.226, 6.091], [7.304, 9.143, 0.546], [3.863, 7.589, 3.948], [1.765, 5.226, 0.138], [7.324, 0.07, 8.691], [7.484, 4.185, 5.589], [5.495, 7.834, 5.858], [3.124, 9.797, 2.112], [5.086, 10.785, 0.272], [9.768, 1.176, 8.517], [0.358, 1.556, 4.869], [2.956, 1.842, 3.362], [9.465, 10.318, 10.623], [10.091, 10.022, 4.5], [8.37, 1.069, 6.097], [3.035, 4.993, 2.791], [7.871, 6.351, 2.547], [5.429, 9.226, 8.948], [4.549, 8.195, 0.448], [10.31, 7.357, 4.022], [9.065, 0.989, 3.403], [9.153, 3.301, 2.395], [7.831, 4.427, 0.197], [3.256, 0.81, 8.922], [10.737, 9.49, 8.524], [1.251, 3.03, 2.069], [1.561, 9.094, 4.319], [7.821, 3.0, 8.166], [2.326, 7.439, 1.362], [2.619, 1.225, 0.69], [2.429, 9.618, 10.497], [0.447, 3.511, 9.595], [0.614, 4.092, 4.229], [4.538, 10.302, 4.207], [6.015, 10.362, 6.607], [6.504, 6.88, 9.861], [3.995, 6.593, 8.936], [0.854, 0.715, 9.82], [3.415, 6.332, 6.341], [7.488, 1.575, 0.99], [6.882, 3.801, 3.028], [5.63, 4.623, 9.27], [1.39, 2.131, 7.223], [9.083, 7.708, 10.013], [10.183, 3.529, 6.858], [2.667, 3.56, 5.417], [7.368, 9.44, 4.446], [5.139, 2.927, 4.808], [1.894, 7.779, 8.064], [4.997, 2.011, 1.992]], "Si": [[2.809, 6.491, 7.844], [10.646, 0.541, 3.817], [0.957, 8.934, 7.456], [3.983, 2.791, 6.016], [4.469, 6.751, 5.163], [1.919, 1.521, 2.095], [10.414, 10.741, 9.441], [6.287, 4.18, 4.505], [8.891, 8.85, 0.259], [1.795, 4.369, 9.656], [0.102, 8.602, 4.736], [4.627, 3.266, 9.071], [3.077, 8.792, 0.875], [5.117, 6.112, 9.97], [2.418, 0.353, 10.207], [6.606, 9.634, 7.94]]}}, "run_times": ["melt and quench on the learned potential PET-MAD-S 1.6 (with VASP's single points, to correct its pressure), 6 runs (97 to 102 atoms): 6,846 to 8,153 s each on 4 vCPUs (AMD EPYC).", "r²SCAN+rVV10 relaxation in VASP, 6 runs (97 to 102 atoms): 426 to 1,201 s each on 16 vCPUs (AMD EPYC, Intel Xeon).", "r²SCAN response to a field in VASP, 4 runs (99 to 102 atoms): 1,570 to 2,374 s each on 16 vCPUs (AMD EPYC).", "r²SCAN+rVV10 force constants in VASP, 4 runs (99 to 102 atoms): 1,081 to 1,511 s each on 16 vCPUs (AMD EPYC, Intel Xeon).", "r²SCAN+rVV10 elastic constants in VASP, 6 runs (97 to 102 atoms): 1,510 to 2,829 s each on 16 vCPUs (AMD EPYC, Intel Xeon).", "HSE06 levels in VASP, 4 runs (99 to 102 atoms): 152 to 288 s each on 16 vCPUs (AMD EPYC).", "r²SCAN optical spectrum in VASP, 4 runs (99 to 102 atoms): 500 to 932 s each on 16 vCPUs (AMD EPYC).", "r²SCAN response to a field in VASP (again, by damped steps, as the Born charges had missed their sum rule) (102 atoms): 2,623 s on 16 vCPUs (AMD EPYC)."]}